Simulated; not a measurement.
{"formula": "C7H5N", "space_group": "Pc", "property": "lattice thermal conductivity", "of": {"temperature_K": 300}, "method": {"name": "the phonons' Boltzmann equation with three-phonon, four-phonon and isotope scattering, and wave-like tunnelling between branches, on forces from r²SCAN+rVV10", "program": "The DFT code, phono3py 4.13 and FourPhonon 1.3, with our own scripts for the force constants", "known_error": "In our tests near 300 K, some in PBEsol, crystals that were too anharmonic for this method or had imaginary modes came out at 0.3 to 4 times the measured value."}, "notes": ["An element's sites are numbered in the order in which the structure lists them.", "Wavevectors q are in the reciprocal axes of the conventional cell.", "The remaining notes are on the crystal's structure and ground state.", "In a crystal of molecules, the gap in r²SCAN+rVV10 was typically 35 to 45% narrower than by G₀W₀ in our tests."], "caution": "Some of these results are doubtful; see the notes after them.", "structure": {"cell": {"a": 3.703, "b": 5.894, "c": 12.044, "beta": 95.31}, "sites": [["C", "2a", 0, 0.0143, 0], ["C", "2a", 0.1527, 0.1219, 0.5629], ["C", "2a", 0.3242, 0.2762, 0.6411], ["C", "2a", 0.3761, 0.2164, 0.7543], ["C", "2a", 0.4441, 0.4905, 0.6105], ["C", "2a", 0.6047, 0.3682, 0.1927], ["C", "2a", 0.6434, 0.4435, 0.3024], ["H", "2a", 0.2864, 0.0513, 0.7813], ["H", "2a", 0.4119, 0.4552, 0.024], ["H", "2a", 0.7017, 0.202, 0.1711], ["H", "2a", 0.7696, 0.337, 0.3687], ["H", "2a", 0.8536, 0.1363, 0.9468], ["N", "2a", 0.5318, 0.3518, 0.8329]], "relaxed_in": "r²SCAN+rVV10", "starting_structure": "a measured one from the Crystallography Open Database"}, "values": {"conductivity_W_per_m_K": null}, "ground_state": {"method": "r²SCAN+rVV10", "program": "dft", "energy_above_hull_meV_per_atom": 366, "magnetic_order": "none"}, "notes_on_the_results": {"notes": ["The conductivity isn't settled, since the calculation gives its phonons a mean width of 22.6% of their frequencies, counting none as over 100%, which is too wide for the method, whose limit is 8%. That width may be the method's error, since the crystal has stiff bonds, with phonons up to 3276 cm⁻¹, and where such bonds swing, as in a molecular ion, this method can overstate four-phonon scattering. Without four-phonon scattering, whose calculated rates are unsure once they are so high, the mean width would be 2.3%. The fitted force constants give no imaginary phonon.", "Much of the heat would pass by tunnelling between modes, which this method overestimates in a crystal of weakly bound layers, chains or molecules. The solution itself came to 2.05 W/(m K), as a mean over directions. That and the figures below may be far off, and count as no values. In our tests, crystals that were too anharmonic mostly came out at 0.4 to 0.9 times their measured conductivities, but CuI at 4 times. The force constants were fitted to the forces in 142 randomly displaced supercells, with Born charges found by perturbation theory with r²SCAN.", "By direction, the solution came to 0.92 W/(m K) along a, 2.92 along b and 2.21 along c, and its principal values are 0.77, 2.45 and 2.92. The lowest lies 17° from a. The lowest isn't settled, since much of it is tunnelling between modes, which this method overestimates across weakly bound layers or chains. The middle principal value, 2.45, may be too high, since 89% of it is tunnelling between modes, which this method overestimates across weakly bound chains or molecules.", "The heat capacity is 1.57 MJ/(m³ K). In displacements as large as classical thermal motion's, the cubic forces are 13% of the harmonic ones. The strongest bonds set that figure, which says little of a loosely held atom. Over all the modes, most of which carry little heat, the phonons' widths are on average 22.6% of their frequencies, and would be 2.3% without four-phonon scattering. Four-phonon collisions make 50% of the scattering of those that carry the heat.", "Half of the heat is carried by phonons below 41 cm⁻¹, and nine tenths below 106, in a spectrum that reaches 3276 and whose widest gap runs from 2157 to 3124. Half is carried by free paths of over 2.5 nm, in modes that hold 1.1% of the heat capacity. Half is carried by phonons that are faster than 1.9 km/s, and half by those that live longer than 1.4 ps. These medians follow whichever modes still carry the heat, so more scattering can raise them.", "By frequency, in steps of 20 cm⁻¹ from zero, the shares of the heat are 13, 34, 25, 11, 6, 5 and 3%, with 4% above 140. By branch, counted from the lowest at each wavevector, the first 6 carry 29, 22, 18, 8, 5 and 3%, and the other 72 together 15%.", "These are the 8 modes with the largest shares of the heat on this mesh of 231 wavevectors, each with its number of equivalent wavevectors, its frequency, speed and lifetime, and their joint share: branch 1 at q = (1/11, 0, 0), ×2, 17 cm⁻¹, 3.0 km/s, 8.4 ps, 8.1%; branch 3 at q = (1/11, 0, 0), ×2, 29 cm⁻¹, 3.3 km/s, 4.5 ps, 5.0%; branch 3 at q = (0, 1/7, 0), ×2, 28 cm⁻¹, 3.3 km/s, 3.3 ps, 3.6%; branch 1 at q = (1/11, 1/7, 0), ×4, 21 cm⁻¹, 2.0 km/s, 4.8 ps, 3.5%; branch 2 at q = (0, 1/7, 1/3), ×4, 24 cm⁻¹, 1.9 km/s, 3.7 ps, 2.7%; branch 3 at q = (1/11, 1/7, 0), ×4, 41 cm⁻¹, 3.0 km/s, 1.6 ps, 2.5%; branch 1 at q = (0, 1/7, 0), ×2, 16 cm⁻¹, 1.8 km/s, 7.1 ps, 2.4%; branch 2 at q = (1/11, 0, 0), ×2, 19 cm⁻¹, 2.6 km/s, 3.2 ps, 2.2%. The modes nearest Γ also stand for the longer waves that the mesh misses, so their shares, and those of the lowest frequencies, depend on the mesh. The four-phonon rates are sampled at random, so the lifetime and share of a mode that is scattered mostly that way can be far off.", "It would be 23% higher without four-phonon scattering, the same with one isotope of each element, and the same by relaxation times, which treat every collision as resisting the flow. Tunnelling between modes gives 89% of it, or 1.8 W/(m K), which is left out of the shares of the heat above. In grains of 100 nm, whose walls scatter every phonon, it is 2.04 W/(m K), or 100% as much. That includes 1.8 W/(m K) of tunnelling, which was calculated again with the walls' scattering added to the modes' widths. Of the heat in those grains, tunnelling aside, half is carried below 43 cm⁻¹ and nine tenths below 109, and the lowest three branches carry 67%. Tunnelling isn't calculated again for the mean values without four-phonon scattering and with one isotope of each element, but is held at 1.8 W/(m K).", "By the fitted force constants, the lowest optical mode at Γ is 46 cm⁻¹, moving the atoms mostly along a, with 86% of its kinetic energy on C (16% on C5 and 15% on C6); and the lowest mode of the waves that double the cell, at q = (0, 0, 1/2), is 23 cm⁻¹, moving the atoms mostly along a, with 77% of its kinetic energy on C (13% on C7 and 12% on C4) and 18% on N. Under 40 cm⁻¹ the fit can be off by tens of cm⁻¹, and can hide a weak instability. A mode can be low because its atoms are heavy, so these shares needn't show which atom is held most loosely.", "At 300 K its phonons are strongly damped. Heat then also shifts their frequencies, which is left out, and can change the value by a third or more. The widths and the four-phonon share may be too high, and the conductivity too low, since the crystal has stiff bonds, with phonons up to 3276 cm⁻¹, and where such bonds swing, as in a molecular ion, this method can overstate four-phonon scattering. Hydrogen's zero-point motion is large, and its effect on the force constants is left out. In our test, r²SCAN gave LiH 1.5 times its measured conductivity, and NaH 3 times a pressed pellet's.", "In its harmonic spectrum, by frozen waves, a mode at Γ or on the zone's boundary is too soft, beside the calculation's noise, to be sure of its frequency or that it's real.", "The remaining notes are on the crystal's structure and ground state.", "Its volume ends 6% smaller than in the measured structure from which it began. The calculation leaves out thermal and zero-point expansion."]}, "run_times": {"this_property": ["Drawing of randomly displaced supercells: 6 s on 4 vCPUs (AMD EPYC).", "r²SCAN+rVV10 single point, 146 runs: from 3 s (104 atoms, 2 k-points) to 14 s (130 atoms, 4 k-points) on 16 vCPUs, summing to 16 min.", "r²SCAN DFPT permittivity and Born charges with their ground state (26 atoms, 36 k-points, further k-points of its own for the field's response): 10 s on 16 vCPUs (AMD EPYC).", "phono3py and FourPhonon, phonon Boltzmann transport with three-phonon scattering and randomly sampled four-phonon processes, after a fit of force constants to given forces (26 atoms, 231 three-phonon q-points): 23 min on 16 vCPUs (AMD EPYC).", "Together these used 10 vCPU-hours."]}}